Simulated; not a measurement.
{"formula": "Cs2HgGeTe4", "space_group": "I-42m", "property": "effective masses", "method": {"name": "r²SCAN+rVV10 without spin–orbit coupling or phonons, as the bare bands' conductivity masses, averaged over each edge's carriers at 300 K", "program": "The DFT code and BoltzTraP2 26.3.1", "known_error": "In our tests against HSE06 with spin–orbit coupling, r²SCAN's mean masses were 8% off for the electrons of 12 semiconductors and 13% off for the holes of nine, which were mostly too light."}, "notes": ["A carrier's mass is the harmonic mean over directions.", "The distance to the next band is the least at one k-point, among the states within 0.1 eV of the edge.", "Spin–orbit coupling on its heavy atoms can change the masses markedly.", "Spin–orbit coupling splits a degenerate valence top, and can make the holes' density-of-states mass lighter.", "Coordinates of k are in the reciprocal axes of the conventional cell.", "The remaining notes are on the crystal's structure and ground state.", "Without spin–orbit coupling, a narrow gap in r²SCAN+rVV10 of a compound of Sb, Te, Hg or Tl can be too wide as well as too narrow.", "With spin–orbit coupling a gap in r²SCAN+rVV10 is usually too narrow, so it needn't be nearer the real one than the gap without."], "structure": {"cell": {"a": 9.025, "c": 7.425}, "sites": [["Cs", "4c", 0, 0.5, 0], ["Hg", "2a", 0, 0, 0], ["Ge", "2b", 0, 0, 0.5], ["Te", "8i", 0.1587, 0.1587, 0.2762]], "relaxed_in": "r²SCAN+rVV10", "starting_structure": "a calculated one, made by putting other elements into a structure from the Materials Project or the Crystallography Open Database and relaxing it with the learned potential PET-OMat"}, "values": {"electron_mass_mₑ": 0.37, "electron_masses_by_direction_mₑ": {"in the ab plane": 0.36, "along c": 0.39}, "electron_density_of_states_mass_mₑ": 0.35, "effective_density_of_conduction_states_at_300_K_per_cm3": 5.3e+18, "conduction_bottom_at": "zone-boundary point k = (1, 0, 0)", "distance_to_the_next_conduction_band_eV": 1.78, "hole_mass_mₑ": 0.88, "hole_masses_by_direction_mₑ": {"in the ab plane": 0.89, "along c": 0.86}, "hole_density_of_states_mass_mₑ": 1.5, "effective_density_of_valence_states_at_300_K_per_cm3": 4.4e+19, "valence_top_at": "Γ", "distance_to_the_next_valence_band_eV": 0.0}, "ground_state": {"method": "r²SCAN+rVV10", "program": "dft", "energy_above_hull_meV_per_atom": 1, "magnetic_order": "none"}, "notes_on_the_results": {"notes": ["Two bands meet at the valence top, to within 5 meV."]}, "run_times": {"this_property": ["r²SCAN+rVV10 single point with band energies (8 atoms, 5×5×5 k-mesh, bands at 27 k-points): 20 s on 4 vCPUs (Intel Xeon).", "r²SCAN+rVV10 single point with band energies, 5 runs (8 atoms, 5×5×5 k-mesh): from 17 s (bands at 71 k-points) to 42 s (bands at 320 k-points) on 16 vCPUs (Intel Xeon), summing to 2.5 min.", "BoltzTraP2, band interpolation and Boltzmann transport (8 atoms, 4 bands, 361 irreducible k-points): 10 s on 4 vCPUs (AMD EPYC).", "Together these used 43 vCPU-minutes."]}}